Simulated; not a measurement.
{"formula": "Na2CrF4", "space_group": "P2_1/c", "property": "band gap and magnetic moments under pressure", "method": {"name": "r²SCAN+U (U = 1 eV on Cr), from cells of slightly less and more volume with the shape and atoms relaxed, at 0 K", "program": "dft", "known_error": "In our tests of r²SCAN on nine mostly stiff crystals without moments, the gap's dE/d ln V was on average 1.0 eV from the measured one and its dE/dP 7 meV per GPa, though a soft crystal's error per GPa can be many times that, and those tests say nothing of a magnet's slopes."}, "notes": ["The remaining notes are on the crystal's structure and ground state.", "In our tests on five chlorides and bromides, the gap in r²SCAN with a U was up to 1.5 eV too narrow. We have tested no fluoride, whose gap may be several eV too narrow.", "r²SCAN+U can choose the wrong magnetic order, or give one to a crystal that really has none."], "caution": "Some of these results are doubtful; see the notes after them.", "structure": {"cell": {"a": 3.357, "b": 9.36, "c": 5.641, "beta": 92.77}, "sites": [["Na", "4e", 0.4874, 0.1822, 0.5783], ["Cr", "2a", 0, 0, 0], ["F", "4e", 0.0072, 0.6958, 0.6321], ["F", "4e", 0.4307, 0.0486, 0.2416]], "relaxed_in": "r²SCAN+U (U = 1 eV on Cr)", "starting_structure": "a measured one from the Crystallography Open Database"}, "values": {"gap_slope_with_pressure_meV_per_GPa": 8.5, "gap_slope_with_log_volume_eV": -0.42, "least_direct_gap_slope_with_log_volume_eV": -0.17, "log_moment_slope_with_log_volume": 0.02, "hydrostatic_bulk_modulus_GPa": 49.5}, "ground_state": {"method": "r²SCAN+U", "program": "dft", "energy_above_hull_meV_per_atom": 68, "band_gap_eV": 2.42, "magnetic_order": "ferromagnetic", "kind_of_order_is_decided_in_this_method": false}, "notes_on_the_results": {"notes": ["With 2% less and more volume (steps of 0.02 in ln V), and the shape and atoms relaxed, in the same magnetic order, the pressure changes by +1.05 and −0.93 GPa, which is a bulk modulus of 49.5 GPa. Each 1% of volume changes a by 0.32%, b by 0.40% and c by 0.29%, and the angles too.", "The r²SCAN+U gap changes by +7 meV when squeezed and by −10 meV when stretched, so dE/d ln V is −0.42 eV and dE/dP is 8.5 meV per GPa.", "The least direct gap changes by +1 meV when squeezed and by −6 meV when stretched, so its dE/d ln V is −0.17 eV and its dE/dP is 3.4 meV per GPa. The two sides differ, so that slope is rough.", "The integral of the spin density's size, which is 0.58 μB per atom, changes by −0.05% when squeezed and by +0.05% when stretched, so d ln m/d ln V is 0.02. The net moment doesn't change.", "A slope of under 1 eV in the volume is within the method's error, so even its sign is unsure.", "The remaining notes are on the crystal's structure and ground state.", "The lowest calculated mixture of competing phases rests on the fitted energy of Cr, with which that metal's compounds are usually off by 0.1 eV for each of its atoms, and seldom by over 0.3. Alloys and other metal-rich compounds of Cr are left out in r²SCAN+U, and one of them might lower the mixture.", "The magnetic order is undecided, since the lowest states are too close to rank with confidence."]}, "run_times": {"this_property": ["r²SCAN+U relaxation in a fixed cell, 7 runs (14 atoms, 216 k-points, spin-polarised): from 15 s (1 step) to 40 s (4 steps) on 16 vCPUs (AMD EPYC), summing to 3.4 min.", "r²SCAN+U single point with band energies, 3 runs (14 atoms, 216 k-points, spin-polarised): from 15 s (bands at 79 k-points) to 22 s (bands at 91 k-points) on 16 vCPUs (AMD EPYC), summing to 55 s.", "Together these used 69 vCPU-minutes."]}}